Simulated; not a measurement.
{"material": "amorphous Al₆₁Ba₃₉ oxynitride with 17% N", "family": "amorphous high-κ oxides", "design": {"base": "Al", "second": "Ba", "second_percent": 39, "third": null, "third_percent": 0, "fourth": null, "fourth_percent": 0, "nitrogen": 17}, "nominal_atomic_percent": {"Al": 27.69, "Ba": 17.71, "N": 9.28, "O": 45.32}, "method": "One cell of this glass, which learned potentials quenched from the melt and DFT then relaxed. One cell's values scatter about the glass's. Springs kept the hot anions from pairing. So fast a quench leaves more disorder than a real glass has, and the composition may really crystallise or unmix. VASP then calculated the cells in r²SCAN+rVV10 at one k-point, without spin. A cell counts as relaxed if no force is over 0.15 eV/Å. A learned potential proposes how the ions follow a strain or a field, and directions in which it slides are pinned. That can leave one cell's modulus a fifth too high. The moduli are Voigt's averages, an upper bound. Neighbours are counted within 1.32 times the cation's usual distance to its three nearest anions, and their means are over the cations. The mean bond length averages each kind of bond's median. The formation energy is from the elements' crystals and molecules, whose runs had their own cutoff and k-meshes, with no correction. The electrons' responses are plain r²SCAN's. The spectrum is of independent electrons on a finer mesh, with the empty bands raised by HSE06's shift. Tauc's line is fitted where α is 30,000 to 200,000 per cm, and no gap is given where it ends well below the cells' lowest transitions. The index is at 633 nm, from ε∞ in a finite field, with that spectrum's dispersion.", "check_against_measurements": {"summary": "Against measurements on dense films and bulk glasses of oxides and oxynitrides, this method's mean error, and its root-mean-square error in a change, were: density 1% low and 5% (45 cases); Young's modulus 18% low and 21% (29 cases); index 1% high and 3% (34 cases); dielectric constant κ 3% low and 37% (76 cases); Tauc gap 13% low and 23% (31 cases, and 1 with no value). Over amorphous materials of all sorts, they were 1% high and 2% for 50 bond lengths, and 1% high and 13% for 53 coordination numbers. No formation energy or thermal conductivity was compared.", "properties": {"density": {"bar": "met", "least_change_taken_as_resolved": "12%"}, "Young's modulus": {"bar": "missed, with an error in a change of 21% (23% among films), against a bar of 11% and 64% for predicting no change", "least_change_taken_as_resolved": "26%"}, "refractive index": {"bar": "missed, with an error in a change of 4.1% among films, against a bar of 3.5% and 19% for predicting no change", "least_change_taken_as_resolved": "7%"}, "dielectric constant κ": {"bar": "missed, with an error in a change of 37% (45% among films), against a bar of 15% and 90% for predicting no change", "least_change_taken_as_resolved": "57%"}, "Tauc gap": {"bar": "missed, with an error in a change of 23%, against a bar of 9% and 39% for predicting no change", "least_change_taken_as_resolved": "26%"}, "mean bond length": {"bar": "missed, with an error in a change of 2.7% among films, against a bar of 2% and 22% for predicting no change", "least_change_taken_as_resolved": "4%"}, "mean coordination number": {"bar": "missed, with an error in a change of 13% (15% among films), against a bar of 10% and 69% for predicting no change", "least_change_taken_as_resolved": "17%"}}}, "atoms_in_the_cell": {"Al": 27, "Ba": 18, "N": 9, "O": 45}, "density_g_per_cm3": 4.157, "youngs_modulus_gpa": 72.162, "mean_coordination": 5.133, "mean_bond_length_angstrom": 2.331, "formation_energy_ev_per_atom": -2.856, "bulk_modulus_gpa": 55.898, "shear_modulus_gpa": 28.082, "failures": [], "structure_from_the_learned_potential": {"cubic_cell_side_angstrom": 11.767, "positions_angstrom": {"Al": [[5.772, 0.343, 3.947], [1.918, 10.023, 0.566], [9.857, 9.942, 10.31], [6.383, 7.518, 7.433], [9.73, 0.375, 0.415], [7.904, 7.578, 10.146], [4.179, 3.229, 4.236], [0.78, 6.579, 5.73], [8.272, 6.443, 1.41], [9.896, 10.59, 7.275], [7.436, 0.576, 1.476], [10.744, 7.822, 8.528], [10.569, 8.13, 5.522], [7.957, 9.43, 0.799], [6.065, 5.086, 6.6], [6.849, 10.65, 6.731], [1.038, 2.455, 0.219], [0.406, 8.509, 11.077], [9.986, 6.149, 10.27], [5.237, 10.527, 1.301], [4.505, 9.747, 6.798], [3.153, 4.446, 6.264], [10.137, 5.535, 3.975], [0.658, 0.72, 2.15], [3.409, 6.921, 7.852], [5.007, 5.472, 1.944], [3.023, 2.1, 9.002]], "Ba": [[9.557, 0.753, 4.808], [1.209, 4.889, 9.591], [5.503, 4.861, 9.72], [7.227, 0.53, 9.832], [9.78, 3.763, 0.324], [2.979, 8.896, 3.535], [9.317, 4.899, 7.271], [0.159, 0.513, 9.315], [5.458, 1.888, 6.984], [4.037, 7.559, 11.581], [4.228, 2.316, 0.551], [1.905, 1.02, 5.484], [7.139, 8.051, 4.116], [10.858, 9.146, 2.476], [7.337, 3.812, 3.588], [1.741, 4.888, 2.567], [3.836, 10.91, 9.754], [1.244, 9.636, 7.092]], "N": [[4.962, 4.187, 5.541], [11.536, 7.158, 10.096], [8.462, 6.271, 11.364], [6.152, 8.986, 6.397], [11.213, 7.14, 6.922], [1.949, 2.227, 10.469], [10.595, 9.648, 8.675], [2.351, 6.106, 6.536], [8.711, 10.996, 1.471]], "O": [[3.909, 6.742, 2.434], [4.724, 1.868, 9.598], [6.863, 3.939, 7.678], [5.399, 11.08, 7.746], [1.872, 1.931, 1.706], [10.842, 9.508, 11.691], [3.31, 10.307, 5.656], [6.725, 5.915, 2.195], [6.208, 9.188, 0.792], [10.305, 4.524, 9.725], [4.693, 5.029, 0.283], [1.439, 8.307, 0.799], [1.188, 10.851, 1.885], [11.332, 1.199, 0.692], [2.518, 3.491, 4.826], [9.424, 4.153, 4.803], [7.271, 6.366, 6.33], [3.079, 3.396, 7.749], [0.56, 8.287, 4.848], [9.804, 9.695, 5.718], [8.551, 8.133, 1.812], [9.649, 11.7, 10.482], [4.506, 1.501, 4.384], [6.954, 1.299, 2.976], [8.26, 11.194, 7.608], [11.717, 0.775, 3.703], [5.227, 10.714, 3.033], [9.621, 7.201, 4.388], [9.449, 5.414, 2.314], [0.484, 4.069, 0.476], [5.956, 0.203, 0.526], [3.639, 10.242, 0.656], [3.556, 8.722, 7.909], [6.768, 11.732, 5.343], [6.458, 7.565, 9.213], [1.519, 9.942, 10.584], [3.257, 6.373, 9.501], [8.405, 1.652, 0.442], [11.046, 0.13, 6.88], [4.595, 3.891, 2.685], [2.504, 0.625, 8.112], [9.13, 7.093, 8.921], [0.108, 5.61, 4.369], [5.034, 6.295, 7.441], [8.27, 9.236, 10.761]]}}, "structure_relaxed_by_dft": {"cubic_cell_side_angstrom": 11.736, "positions_angstrom": {"Al": [[5.752, 0.346, 3.921], [1.924, 9.98, 0.574], [9.822, 9.936, 10.259], [6.374, 7.486, 7.414], [9.697, 0.386, 0.384], [7.859, 7.556, 10.126], [4.119, 3.209, 4.207], [0.776, 6.544, 5.714], [8.252, 6.424, 1.417], [9.913, 10.594, 7.224], [7.406, 0.576, 1.445], [10.695, 7.797, 8.512], [10.527, 8.077, 5.519], [7.959, 9.398, 0.791], [6.045, 5.043, 6.571], [6.873, 10.635, 6.697], [1.036, 2.491, 0.227], [0.39, 8.481, 11.068], [9.929, 6.111, 10.248], [5.244, 10.46, 1.299], [4.528, 9.723, 6.8], [3.139, 4.45, 6.24], [10.103, 5.462, 3.98], [0.645, 0.745, 2.141], [3.417, 6.889, 7.84], [4.985, 5.476, 1.933], [3.034, 2.125, 8.996]], "Ba": [[9.51, 0.959, 4.859], [1.169, 4.874, 9.529], [5.472, 4.79, 9.69], [7.229, 0.617, 9.757], [9.756, 3.753, 0.367], [2.981, 8.904, 3.523], [9.294, 4.88, 7.232], [0.245, 0.439, 9.349], [5.355, 1.847, 6.932], [4.039, 7.54, 11.509], [4.221, 2.295, 0.578], [1.824, 1.009, 5.496], [7.091, 8.021, 4.077], [10.826, 9.218, 2.518], [7.258, 3.815, 3.612], [1.744, 4.94, 2.548], [3.884, 10.897, 9.761], [1.27, 9.549, 7.09]], "N": [[4.925, 4.182, 5.499], [11.473, 7.131, 10.089], [8.414, 6.243, 11.338], [6.17, 8.965, 6.374], [11.198, 7.1, 6.927], [1.96, 2.229, 10.461], [10.574, 9.623, 8.631], [2.36, 6.115, 6.511], [8.689, 10.977, 1.451]], "O": [[3.898, 6.758, 2.416], [4.737, 1.914, 9.588], [6.854, 3.861, 7.61], [5.438, 11.048, 7.747], [1.845, 1.978, 1.73], [10.828, 9.543, 11.643], [3.318, 10.288, 5.67], [6.699, 5.907, 2.2], [6.216, 9.116, 0.807], [10.243, 4.485, 9.693], [4.676, 5.022, 0.274], [1.4, 8.286, 0.837], [1.217, 10.857, 1.878], [11.298, 1.221, 0.676], [2.477, 3.478, 4.833], [9.423, 4.017, 4.773], [7.252, 6.322, 6.304], [3.07, 3.419, 7.742], [0.545, 8.228, 4.82], [9.815, 9.67, 5.689], [8.57, 8.11, 1.815], [9.626, 11.696, 10.417], [4.463, 1.484, 4.334], [6.903, 1.313, 2.933], [8.287, 11.233, 7.542], [11.624, 0.76, 3.677], [5.24, 10.659, 3.03], [9.561, 7.111, 4.431], [9.4, 5.374, 2.332], [0.49, 4.111, 0.454], [5.933, 0.164, 0.496], [3.647, 10.168, 0.674], [3.594, 8.687, 7.917], [6.742, 0.009, 5.329], [6.41, 7.535, 9.2], [1.556, 9.88, 10.554], [3.238, 6.319, 9.476], [8.36, 1.652, 0.398], [11.078, 0.167, 6.864], [4.544, 3.904, 2.672], [2.563, 0.64, 8.1], [9.085, 7.064, 8.9], [0.095, 5.533, 4.393], [5.028, 6.253, 7.423], [8.252, 9.211, 10.723]]}}, "run_times": ["melt and quench on the learned potential PET-MAD-S 1.6 (with VASP's single points, to correct its pressure), 6 runs (97 to 99 atoms): 3,490 to 7,146 s each on 4 vCPUs (AMD EPYC, Intel Xeon).", "r²SCAN+rVV10 relaxation in VASP, 6 runs (97 to 99 atoms): 329 to 2,813 s each on 16 vCPUs (AMD EPYC, Intel Xeon).", "r²SCAN response to a field in VASP, 4 runs (97 to 99 atoms): 958 to 1,613 s each on 16 vCPUs (AMD EPYC, Intel Xeon).", "r²SCAN+rVV10 force constants in VASP, 4 runs (97 to 99 atoms): 617 to 825 s each on 16 vCPUs (AMD EPYC).", "r²SCAN+rVV10 elastic constants in VASP, 6 runs (97 to 99 atoms): 789 to 2,409 s each on 16 vCPUs (AMD EPYC, Intel Xeon).", "HSE06 levels in VASP, 4 runs (97 to 99 atoms): 201 to 242 s each on 16 vCPUs (AMD EPYC).", "r²SCAN optical spectrum in VASP, 4 runs (97 to 99 atoms): 497 to 1,144 s each on 16 vCPUs (AMD EPYC, Intel Xeon)."]}